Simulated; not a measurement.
{"formula": "CaLaAl3O7", "space_group": "P2_1", "property": "Bader charges", "method": {"name": "r²SCAN, with Bader's analysis of the density", "program": "our DFT code", "known_error": "In our tests on over 100 crystals, our DFT code's and VASP's mean charges of an element differed by 0.01 e in the median, and by about 0.3 e at most, in perchlorates, where our DFT code's match a calculation with all the electrons."}, "notes": ["Sites are numbered by element in the order of the structure's list, and are given only where an element's atoms differ by 0.05 e or more.", "A Bader charge is not an oxidation state: in a salt it's usually smaller, and in an alloy it also counts how the atoms share the space.", "Our own script averages the atoms' charges, and gives any maximum of the density on a bond between two like atoms of a non-metal or metalloid to those atoms.", "The remaining notes are on the crystal's structure and ground state.", "The gap in r²SCAN is typically 20 to 30% too narrow, by our tests."], "caution": "The crystal's structure or ground state is in some doubt; see the notes after the results.", "structure": {"cell": {"a": 5.158, "b": 7.807, "c": 7.796, "beta": 90.33}, "sites": [["Ca", "2a", 0.0209, 0, 0.4196], ["La", "2a", 0.0043, 0.6762, 0.0959], ["Al", "2a", 0.4636, 0.194, 0.5991], ["Al", "2a", 0.4579, 0.4813, 0.8853], ["Al", "2a", 0.5007, 0.8364, 0.757], ["O", "2a", 0.2064, 0.9734, 0.1057], ["O", "2a", 0.2004, 0.6922, 0.3877], ["O", "2a", 0.3109, 1.0043, 0.6728], ["O", "2a", 0.298, 0.4148, 0.0762], ["O", "2a", 0.3174, 0.233, 0.4002], ["O", "2a", 0.3061, 0.6799, 0.8534], ["O", "2a", 0.3183, 0.3487, 0.7311]], "relaxed_in": "r²SCAN", "starting_structure": "a calculated one from the Materials Project"}, "values": {"mean_charges_e": {"Ca": 1.65, "La": 2.22, "Al": 2.55, "O": -1.65}, "charges_of_unlike_sites_e": {"O1": -1.57, "O2": -1.6, "O3": -1.68, "O4": -1.66, "O5": -1.69, "O6": -1.66, "O7": -1.67}, "mean_basin_volumes_Å3": {"Ca": 12.8, "La": 18.4, "Al": 3.5, "O": 16.5}}, "ground_state": {"method": "r²SCAN", "program": "our DFT code", "energy_above_hull_meV_per_atom": 10, "magnetic_order": "none"}, "notes_on_the_results": {"notes": ["The remaining notes are on the crystal's structure and ground state.", "Learned potentials relaxed some other structures of this formula and put them higher, and DFT didn't calculate them, so one may still be lower."]}, "run_times": {"this_property": ["Our DFT code, r²SCAN single point with Bader charges (24 atoms, 126 k-points): 19 s on 16 vCPUs (AMD EPYC)."]}}